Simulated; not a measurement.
{"formula": "MgAl3Ge3", "space_group": "R-3", "property": "electric field gradients and quadrupole couplings", "method": {"name": "r²SCAN", "program": "dft", "known_error": "In our tests on 74 crystals, 83 quadrupole couplings of various elements lay typically 10% from the measured ones, and within 25% four times in five, though small ones can be far off."}, "notes": ["The gradients are for atoms at rest. Vzz is the tensor's principal value of largest size. A coupling is the size of eQVzz/h, for the isotope's tabulated quadrupole moment Q (Stone, IAEA, INDC(NDS)-0833, 2021)."], "caution": "Some of these results are doubtful; see the notes after them.", "structure": {"cell": {"a": 7.051, "c": 20.337}, "sites": [["Mg", "6c", 0, 0, 0.1662], ["Al", "18f", -0.0032, 0.3305, 0.9575], ["Ge", "18f", 0.0029, 0.3343, 0.4208]], "relaxed_in": "r²SCAN", "starting_structure": "a calculated one from the Alexandria database"}, "values": {"sites": {"Mg": {"Vzz_1e21_V_per_m2": 0.2, "asymmetry": 0.0, "isotope": "25Mg", "quadrupole_coupling_size_MHz": 0.97, "highest_NQR_line_MHz": 0.291}, "Al": {"Vzz_1e21_V_per_m2": -0.5, "asymmetry": 0.62, "Vzz_axis": "at right angles to c", "isotope": "27Al", "quadrupole_coupling_size_MHz": 1.76, "highest_NQR_line_MHz": 0.496}, "Ge": {"Vzz_1e21_V_per_m2": 3.99, "asymmetry": 0.28, "isotope": "73Ge", "quadrupole_coupling_size_MHz": 18.9, "highest_NQR_line_MHz": 3.13}}}, "ground_state": {"method": "r²SCAN", "program": "dft", "energy_above_hull_meV_per_atom": 58, "magnetic_order": "none"}, "notes_on_the_results": {"notes": ["By Löwdin's projections, Al's p orbital along the axis of Vzz holds 0.64 electrons, and the two across it 0.63 each on average. These counts move charge from anions to cations, so they compare only between sites with like neighbours, and to about 0.03 electron. In our tests an imbalance of under 0.2 electron followed the gradient poorly.", "At Mg and Ge, a coarser mesh of k-points may change the gradient by up to a quarter, or by 0.04 × 10²¹ V/m² where it is small."]}, "run_times": {"this_property": ["r²SCAN single point with electric field gradients, 2 runs (14 atoms): 8 s (7×7×7 k-mesh) and 12 s (9×9×9 k-mesh) on 16 vCPUs (AMD EPYC).", "r²SCAN single point (14 atoms, 7×7×7 k-mesh): 9 s on 16 vCPUs (AMD EPYC).", "Together these used 7.7 vCPU-minutes."]}}